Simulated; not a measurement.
{"formula": "LaYZr2O7", "space_group": "Imma", "property": "Seebeck coefficient against doping and temperature", "of": {"carriers": "electrons"}, "method": {"name": "Boltzmann equation at a constant relaxation time, on HSE06's bands with spin–orbit coupling, as our own script fitted them to its levels and r²SCAN's", "program": "The DFT code and BoltzTraP2 26.3.1", "known_error": "In our only tests with gaps over 1 eV in r²SCAN, on three oxides and TiCoSb, whose gaps reach 2.2 eV, it fell short of all 14 measured coefficients, typically by a third."}, "notes": ["BoltzTraP2 interpolated the bands from 125 k-points that symmetry leaves distinct, and misses further points near the edges by about 2 meV.", "Each mass is that of one parabolic band with as many electrons and the same conductivity or Seebeck coefficient.", "The values without an axis are for grains of all orientations side by side.", "While one sign of carrier conducts, the coefficient depends on how the relaxation time changes with energy, and not on its length. The second set of values has scattering in proportion to the density of states, which in doped crystals missed measurements by more, nearly always falling short, and sometimes had the wrong sign.", "The highest power factor is sought among the dopings of 10¹⁷ to 10²¹ per cm³ that give the coefficient the carriers' own sign, and leave the Fermi level within 0.5 eV of the gap.", "Doping only moves the Fermi level in the static crystal's bands, which is crude at 10²¹ per cm³. Phonon drag and polarons are left out, and whether the crystal can be so doped or so heated isn't calculated.", "The remaining notes are on the crystal's structure and ground state.", "The gap in r²SCAN is typically 20 to 30% too narrow, by our tests."], "structure": {"cell": {"a": 7.535, "b": 7.528, "c": 10.673}, "sites": [["La", "4a", 0, 0, 0], ["Y", "4c", 0.25, 0.25, 0.25], ["Zr", "4b", 0, 0, 0.5], ["Zr", "4d", 0.25, 0.25, 0.75], ["O", "4e", 0, 0.25, 0.1372], ["O", "4e", 0, 0.25, 0.4155], ["O", "4e", 0, 0.25, 0.8347], ["O", "16j", 0.2088, 0.037, 0.627]], "relaxed_in": "r²SCAN", "starting_structure": "a guess, made by putting other elements into another crystal's structure, and relaxing or resizing it with learned potentials"}, "values": {"net_doping_per_cm3": [1e+18, 1e+19, 1e+20, 1e+21], "seebeck_coefficient_microvolt_per_K": {"300 K": [-457, -263, -100, -24], "600 K": [-551, -354, -171, -46], "900 K": [-606, -409, -218, -65]}, "seebeck_coefficient_with_scattering_by_density_of_states_microvolt_per_K": {"300 K": [-403, -212, -61, 6], "600 K": [-492, -296, -116, 6], "900 K": [-544, -346, -157, -3]}, "seebeck_coefficient_by_axis_microvolt_per_K": {"a": {"300 K": [-457, -263, -100, -24], "600 K": [-550, -353, -170, -45], "900 K": [-605, -407, -217, -63]}, "b": {"300 K": [-458, -264, -101, -25], "600 K": [-552, -355, -172, -48], "900 K": [-608, -411, -220, -67]}, "c": {"300 K": [-457, -263, -101, -24], "600 K": [-551, -354, -171, -45], "900 K": [-606, -408, -218, -63]}}, "conductivity_over_relaxation_time_1e18_per_ohm_m_s": {"300 K": [0.035, 0.35, 3.2, 20], "600 K": [0.031, 0.31, 2.9, 19], "900 K": [0.027, 0.27, 2.6, 17]}, "conductivity_over_relaxation_time_by_axis_1e18_per_ohm_m_s": {"a": {"300 K": [0.032, 0.32, 2.9, 18], "600 K": [0.029, 0.29, 2.7, 17], "900 K": [0.025, 0.25, 2.3, 15]}, "b": {"300 K": [0.038, 0.38, 3.5, 23], "600 K": [0.034, 0.34, 3.2, 21], "900 K": [0.03, 0.3, 2.8, 19]}, "c": {"300 K": [0.035, 0.34, 3.2, 20], "600 K": [0.031, 0.31, 2.9, 19], "900 K": [0.027, 0.27, 2.6, 16]}}, "fermi_level_above_the_conduction_band_bottom_eV": {"300 K": [-0.07, -0.01, 0.09, 0.36], "600 K": [-0.2, -0.08, 0.06, 0.35], "900 K": [-0.36, -0.18, 0.02, 0.32]}, "conductivity_mass_in_electron_masses": {"300 K": [0.81, 0.81, 0.88, 1.4], "600 K": [0.9, 0.91, 0.96, 1.5], "900 K": [1.0, 1.0, 1.1, 1.7]}, "seebeck_mass_in_electron_masses": {"300 K": [0.76, 0.76, 0.78, 0.81], "600 K": [0.78, 0.78, 0.8, 0.77], "900 K": [0.8, 0.8, 0.81, 0.74]}, "highest_power_factor_over_relaxation_time_1e10_W_per_m_K2_s": {"300 K": 3.4, "600 K": 8.7, "900 K": 14}, "doping_at_that_power_factor_per_cm3": {"300 K": 5e+19, "600 K": 1e+20, "900 K": 2e+20}, "seebeck_coefficient_at_that_power_factor_microvolt_per_K": {"300 K": -137, "600 K": -145, "900 K": -161}, "gap_of_these_bands_eV": 4.98}, "ground_state": {"method": "r²SCAN", "program": "dft", "energy_above_hull_meV_per_atom": 32, "magnetic_order": "none"}, "notes_on_the_results": {"notes": ["The bands are r²SCAN's, corrected by a fit to HSE06's own levels at 36 k-points. Near the edges the fit misses a point that is left out of it by about 4 meV, on average.", "The bands have a gap of 4.98 eV, against a gap of 3.94 eV in r²SCAN with spin–orbit coupling. HSE06 places f bands only roughly, so these results would be unreliable if the narrow f bands of La lay near a band edge, which this calculation doesn't tell.", "Within 0.3 eV of their bottom, the conduction bands have minima at Γ (one valley)."]}, "run_times": {"this_property": ["r²SCAN+SOC single point with band energies, 7 runs (22 atoms, 3×3×3 k-mesh): from 13 s (bands at 14 k-points) to 92 s (bands at 51 k-points) on 16 vCPUs, summing to 4.6 min.", "Gaussian-process model of a hybrid's correction to the bands, 3 runs: 1 to 2 s each on 4 vCPUs (AMD EPYC), summing to 5 s.", "HSE06+SOC single point with band energies, 3 runs (22 atoms, 16 k-points, light settings): from 1.7 min to 2.5 min (both of those: bands at 9 k-points) on 32 vCPUs (Intel Xeon), summing to 6.0 min.", "BoltzTraP2, band interpolation and Boltzmann transport (22 atoms, 20 bands, 125 irreducible k-points): 7 s on 4 vCPUs (AMD EPYC).", "BoltzTraP2, band interpolation and search for valleys (22 atoms, 20 bands, 125 irreducible k-points): 2 s on 4 vCPUs (AMD EPYC).", "Together these used 4.5 vCPU-hours."]}}